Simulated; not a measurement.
{"formula": "Ca3Ru4Ga4", "space_group": "I-43m", "property": "Bader charges", "method": {"name": "r²SCAN, with Bader's analysis of the density", "program": "our DFT code", "known_error": "In our tests on over 100 crystals, our DFT code's and VASP's mean charges of an element differed by 0.01 e in the median, and by about 0.3 e at most, in perchlorates, where our DFT code's match a calculation with all the electrons."}, "notes": ["A Bader charge is not an oxidation state: in a salt it's usually smaller, and in an alloy it also counts how the atoms share the space.", "Our own script averages the atoms' charges, and gives any maximum of the density on a bond between two like atoms of a non-metal or metalloid to those atoms.", "Electrons between the atoms, as in an electride, count as an atom's unless the density has a maximum there."], "values": {"mean_charges_e": {"Ca": 1.39, "Ru": -0.8, "Ga": -0.24}, "mean_basin_volumes_Å3": {"Ca": 14.9, "Ru": 21.9, "Ga": 22.3}}, "structure": {"cell": {"a": 7.624}, "sites": [["Ca", "6b", 0, 0.5, 0.5], ["Ru", "8c", 0.1218, 0.1218, 0.1218], ["Ga", "8c", 0.3044, 0.3044, 0.3044]], "relaxed_in": "r²SCAN", "starting_structure": "a calculated one from the Open Quantum Materials Database"}, "ground_state": {"method": "r²SCAN", "program": "our DFT code", "energy_above_hull_meV_per_atom": 14, "magnetic_order": "none"}, "run_times": {"this_property": ["Our DFT code, r²SCAN single point with Bader charges (11 atoms, 8×8×8 k-mesh): 30 s on 4 vCPUs (AMD EPYC)."]}}